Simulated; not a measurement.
{"formula": "Ge(BF4)2", "space_group": "C2", "property": "spin–orbit splittings at the band edges", "method": {"name": "r²SCAN with spin–orbit coupling", "program": "dft", "known_error": "In our tests on 11 semiconductors with no atom heavier than tellurium, r²SCAN's split-off energies were typically 5% under the measured ones (in Carrier and Wei, arXiv:cond-mat/0403409), while its gaps are usually too narrow, and its spin splittings have had only one test against measurement (Sakano et al., arXiv:1205.3005)."}, "notes": ["The bands, and so the gap, were made self-consistent with spin–orbit coupling, with no atom moved.", "Coordinates of k are in the reciprocal axes of the conventional cell.", "The remaining notes are on the crystal's structure and ground state.", "The gap of a halide in r²SCAN+rVV10 is typically 25 to 35% too narrow, by our tests."], "structure": {"cell": {"a": 9.132, "b": 5.015, "c": 6.019, "beta": 112.21}, "sites": [["Ge", "2a", 0, 0, 0], ["B", "4c", 0.1973, 0.8234, 0.6903], ["F", "4c", 0.1269, 0.3123, 0.1818], ["F", "4c", 0.1367, 0.603, 0.7552], ["F", "4c", 0.1498, 0.0577, 0.7763], ["F", "4c", 0.1666, 0.8443, 0.4509]], "relaxed_in": "r²SCAN+rVV10", "starting_structure": "a guess, made by putting other elements into another crystal's structure, and relaxing or resizing it with learned potentials"}, "values": {"r²SCAN_gap_without_the_coupling_eV": 6.26, "r²SCAN_gap_with_the_coupling_eV": 6.25, "valence_top_at": "near k = (1.01, 0.37, −0.47)", "conduction_bottom_at": "zone-boundary point k = (1, 0, 0)", "valence_spin_splitting_meV": 5, "conduction_spin_splitting_meV": 0, "conduction_spin_splitting_coefficient_α_eV_Å": "under 0.05"}, "ground_state": {"method": "r²SCAN+rVV10", "program": "dft", "energy_above_hull_meV_per_atom": 1, "magnetic_order": "none"}, "notes_on_the_results": {"notes": ["Without the coupling, neither edge is a threefold level that lies clear of the other bands, so no split-off energy is given.", "Spins at the valence edge: the band's two branches lie 4.9 meV apart. The edge is a valley away from the k-points at which time reversal makes them meet, so it has no linear coefficient.", "Spins at the conduction edge: the band's two branches lie within 1 meV of each other. Near the zone-boundary point k = (1, 0, 0) they have no splitting that is linear in k, or one with a coefficient under 0.05 eV Å. The fit gives about 0.041, which is too small to be resolved here."]}, "run_times": {"this_property": ["r²SCAN single point, 2 runs (11 atoms): 8 s (72 k-points) and 19 s (288 k-points) on 4 vCPUs (AMD EPYC).", "r²SCAN single point with band energies, 3 runs (11 atoms, 72 k-points): from 10 s (bands at 15 k-points) to 16 s (bands at 115 k-points) on 4 vCPUs (AMD EPYC), summing to 37 s.", "r²SCAN+SOC single point with band energies (11 atoms, 72 k-points, with a search for the band edges over many further k-points): 18 s on 16 vCPUs (AMD EPYC).", "Together these used 9.1 vCPU-minutes."]}}